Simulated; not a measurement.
{"formula": "KV2SbO8", "space_group": "Pnma", "property": "Bader charges", "method": {"name": "r²SCAN, with Bader's analysis of the density", "program": "our DFT code", "known_error": "In our tests on over 100 crystals, our DFT code's and VASP's mean charges of an element differed by 0.01 e in the median, and by about 0.3 e at most, in perchlorates, where our DFT code's match a calculation with all the electrons."}, "notes": ["Sites are numbered by element in the order of the structure's list, and are given only where an element's atoms differ by 0.05 e or more.", "A Bader charge is not an oxidation state: in a salt it's usually smaller, and in an alloy it also counts how the atoms share the space.", "Our own script averages the atoms' charges, and gives any maximum of the density on a bond between two like atoms of a non-metal or metalloid to those atoms.", "The values leave out spin–orbit coupling.", "The remaining notes are on the crystal's structure and ground state.", "In a chromate or an alkali metal's vanadate, the gap in r²SCAN can be too wide, as four were by 15 to 23% in our tests."], "structure": {"cell": {"a": 14.799, "b": 5.548, "c": 8.6}, "sites": [["K", "4c", 0.118, 0.25, 0.0554], ["V", "4c", 0.2155, 0.25, 0.4845], ["V", "4c", 0.4753, 0.25, 0.791], ["Sb", "4c", 0.3792, 0.25, 0.1793], ["O", "4c", 0.1329, 0.25, 0.3653], ["O", "4c", 0.3175, 0.25, 0.3816], ["O", "4c", 0.3863, 0.25, 0.6849], ["O", "4c", 0.45, 0.25, 0.9861], ["O", "8d", 0.04, 0.5023, 0.7672], ["O", "8d", 0.2072, 0.5087, 0.6011]], "relaxed_in": "r²SCAN", "starting_structure": "a measured one from the Crystallography Open Database"}, "values": {"mean_charges_e": {"K": 0.9, "V": 2.28, "Sb": 3.19, "O": -1.08}, "charges_of_unlike_sites_e": {"O1": -0.85, "O2": -1.15, "O3": -0.86, "O4": -1.12, "O5": -1.18, "O6": -1.16}, "mean_basin_volumes_Å3": {"K": 20.3, "V": 7.6, "Sb": 8.7, "O": 16.2}}, "ground_state": {"method": "r²SCAN", "program": "our DFT code", "energy_above_hull_meV_per_atom": 0, "magnetic_order": "none"}, "run_times": {"this_property": ["Our DFT code, r²SCAN single point with Bader charges (48 atoms, 60 k-points): 34 s on 16 vCPUs (AMD EPYC)."]}}